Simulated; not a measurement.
{"formula": "Tl2IrBr2Cl4", "space_group": "C2/m", "property": "band gap", "method": {"name": "HSE06, without phonons or spin–orbit coupling", "program": "dft", "known_error": "In our one test on a magnet of a 4d or 5d metal HSE06's gap was about 2 eV wider than the measured one, and in 44 magnetic insulators of 3d metals it missed by 0.7 eV on average."}, "notes": ["The least direct gap is taken within one spin.", "Spin–orbit coupling, which is left out, may narrow or close this gap.", "In our tests on 202 insulators with thallium, it took 0.15 eV off the gap in the median, and up to 1.0.", "HSE06's band edges were sought on its k-mesh, at points where the ground state's bands lie at or near their edges, and where its own levels pointed to a narrower gap. So a place that symmetry doesn't fix is usually taken from those bands, and is only rough.", "HSE06 with spin–orbit coupling isn't set up here for magnets.", "An atomic sphere holds only a third to three quarters of a 4d or 5d ion's spin.", "Coordinates of k are in the reciprocal axes of the conventional cell.", "The remaining notes are on the crystal's structure and ground state.", "Without a U, r²SCAN+rVV10 can turn an insulating oxide or halide with moments into a metal.", "r²SCAN+rVV10 can give a metal moments that are too large, or that the real one lacks, and can choose the wrong order."], "caution": "The crystal's structure or ground state is in some doubt; see the notes after the results.", "values": {"band_gap_eV": 0.4, "gap_type": "indirect", "valence_top_at": "near k = (1, 0.5, −0.5)", "conduction_bottom_at": "Γ", "least_direct_gap_eV": 0.87, "least_direct_gap_at": "zone-boundary point k = (0, 0, 0.5)", "band_gap_with_spin_orbit_eV": null, "sizes_of_the_largest_moments_within_atomic_spheres_μB": {"Ir": 0.58}}, "structure": {"cell": {"a": 12.088, "b": 6.88, "c": 6.902, "beta": 125.02}, "sites": [["Tl", "4i", 0.2486, 0, 0.7612], ["Ir", "2a", 0, 0, 0], ["Br", "4i", 0.2481, 0, 0.2712], ["Cl", "8j", 0.0105, 0.2384, 0.7728]], "relaxed_in": "r²SCAN+rVV10", "starting_structure": "a calculated one from the Alexandria database"}, "ground_state": {"method": "r²SCAN+rVV10", "program": "dft", "energy_above_hull_meV_per_atom": 4, "band_gap_eV": 0.0, "band_gap_with_spin_orbit_eV": 0.0, "magnetic_order": "ferromagnetic"}, "notes_on_the_results": {"notes": ["Both edges belong to the minority spin.", "The remaining notes are on the crystal's structure and ground state.", "The moments vanish in a run with spin–orbit coupling, so the magnetic order that is given may exist only without it."]}, "run_times": {"this_property": ["HSE06 single point with band energies, 3 runs (9 atoms, 4×4×4 k-mesh, bands at 5 k-points, spin-polarised): 59 s to 2.1 min each on 16 vCPUs, summing to 4.2 min.", "PBEsol+U single point, 4 runs (9 atoms, 16 k-points, spin-polarised): 11 to 13 s each on 4 vCPUs (Intel Xeon), summing to 46 s.", "PBEsol+U search for the lowest filling of the orbitals (9 atoms, 16 k-points, spin-polarised, light settings): 1.8 min on 4 vCPUs (Intel Xeon).", "Together these used 77 vCPU-minutes."]}}